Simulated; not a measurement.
{"formula": "Sc5In", "space_group": "Amm2", "property": "magnetic ground state among collinear orders", "method": {"name": "r²SCAN", "program": "dft", "known_error": "On metals with no moment on V to Ni or in an f shell in our tests, it told rightly whether a magnet has a net moment or is an antiferromagnet in 4 of 7, gave moments to 7 of 18 that have no magnetic order, and made weak magnets' moments several times too large. Its competing phases and elements may have used any of our builds. Put on one zero, their energies agreed within 0.13 meV per atom in nine of ten, but about one magnetic run in fifty ended in another state."}, "notes": ["The moments are spins alone, and a site's is that within a sphere whose radius is about 0.4 of its atom's shortest bond.", "A label such as Sc1 counts that element's sites, in the structure's order."], "caution": "Some of these results are doubtful; see the notes after them.", "structure": {"cell": {"a": 5.108, "b": 3.359, "c": 16.843}, "sites": [["Sc", "2a", 0, 0, 0], ["Sc", "2a", 0, 0, 0.3214], ["Sc", "2a", 0, 0, 0.6597], ["Sc", "2b", 0.5, 0, 0.2095], ["Sc", "2b", 0.5, 0, 0.8766], ["In", "2b", 0.5, 0, 0.547]], "relaxed_in": "r²SCAN", "starting_structure": "a calculated one from the Alexandria database"}, "values": {"magnetic_order": "antiferromagnetic", "kind_of_order_is_decided_in_this_method": false, "net_moment_μB_per_formula_unit": 0.0, "site_moments_μB": {"Sc1": [0.38, -0.38], "Sc2": [0.05, -0.05], "Sc3": [0.33, -0.33], "Sc4": [0.2, -0.2], "Sc5": [0.12, -0.12], "In": [0.05, -0.05]}, "list_of_orders": [{"order": "the ground state's order (spins opposed in none of the Sc3–Sc4 pairs at 3.17 Å, none of the Sc4–Sc4 pairs at 5.11 Å, none of the Sc1–Sc3 pairs at 5.71 Å and all at 5.73 Å)", "energy_meV_per_magnetic_atom": -1.8}, {"order": "parallel spins", "energy_meV_per_magnetic_atom": 0}, {"order": "spins opposed in all of the Sc1–Sc2 pairs at 3.44 Å, none of the Sc1–Sc3 pairs at 5.71 Å and all at 5.73 Å", "energy_meV_per_magnetic_atom": 6.9}]}, "ground_state": {"method": "r²SCAN", "program": "dft", "energy_above_hull_meV_per_atom": 90}, "notes_on_the_results": {"notes": ["By their coarse meshes of k-points, the list's energies can be several meV off.", "Another structure of this formula, one from Alexandria in space group Cmmm, lies 40 meV per atom below the crystal.", "The magnetic order is undecided, since the lowest states are too close to rank with confidence. One of them has a net moment of 1.3 μB per formula unit, and the values are for another. Spins are parallel out to 5.71 Å, and opposed in all of the Sc1–Sc3 pairs at 5.73 Å and in all of the Sc1–Sc4 pairs at 5.77 Å. DFT often gives a metal weak moments that the real one lacks, so this one's may not be real.", "This is the lowest state found from 19 collinear starts. The list's distances and energies, per magnetic atom, are from rougher runs with fewer k-points, on the structure relaxed from parallel spins. With the full k-points, and relaxed only where that promised a gain, this state lies 1.5 meV per magnetic atom below parallel spins. Relaxing this order promised next to no gain, so its structure is the one to which the parallel start relaxed. The list leaves out further states, from +7.0 up. The atoms that count as magnetic here are 3/5 of the Sc."]}}